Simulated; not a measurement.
{"formula": "Mg3Bi2", "space_group": "P-3m1", "property": "point defect", "of": {"defect": "Zn on Mg's site", "site": ["Mg", "2d", "1/3", "2/3", 0.3711]}, "method": {"name": "HSE06 supercell at one k-point, with the atoms held where r²SCAN+rVV10 left them after a search in PBEsol, and corrected for its size", "program": "VASP 6.6.1, with our DFT code for the band gap and the permittivities, and pydefect 0.10.1 for the correction"}, "notes": ["Charges from +2 to −2 were calculated, in a supercell of 50 atoms whose images lie 10.9 Å apart. There, at one mean-value k-point, away from Γ, VASP relaxed 16 defect structures with PBEsol, and then, with r²SCAN+rVV10, the best at each charge that the defect held. A relaxation stops, often at its first step in the second functional, once it is predicted to gain under 4 meV more in the first or 8 meV in the second, and that gain is counted. One that runs out of steps may have up to 50 meV left. The size correction (after Kumagai and Oba) uses a static permittivity of 27 to 31 by axis, from our DFT code's perturbation theory with r²SCAN. That functional gives this crystal a direct gap of only 0.47 eV, so the permittivity is a rough one, from a coarse k-mesh that avoids the points of high symmetry. Of two sites it is on the one that is lowest at a charge of 0, by 0.68 eV in PBEsol. Its other charges were started only there, and on another site its levels may differ.", "An electron that might trap itself beside it wasn't sought. Only the nearest neighbours are listed, so longer bonds may be left out.", "The remaining notes are on the crystal's structure and ground state.", "Without spin–orbit coupling, the gap in r²SCAN+rVV10 of a compound of Pb, Bi or Po can be far wider than the real one, as it is in PbTe and Bi₂Te₃.", "With spin–orbit coupling a gap in r²SCAN+rVV10 is usually too narrow, so it needn't be nearer the real one than the gap without."], "values": {"host_band_gap_eV": 0.24, "stable_charges": [0], "transition_levels": []}, "structure": {"cell": {"a": 4.647, "c": 7.373}, "sites": [["Mg", "1a", 0, 0, 0], ["Mg", "2d", "1/3", "2/3", 0.3711], ["Bi", "2d", "1/3", "2/3", 0.7773]], "relaxed_in": "r²SCAN+rVV10", "starting_structure": "a calculated one from the Materials Project"}, "ground_state": {"method": "r²SCAN+rVV10", "program": "our DFT code", "energy_above_hull_meV_per_atom": 0, "magnetic_order": "none"}, "notes_on_the_results": {"notes": ["VASP then ran HSE06 on one of the defect's structures and on the perfect cell, with the atoms held. Those are the states that were stable in r²SCAN or might become so, and the hybrid hasn't tested any other charge. The valence-band top is the perfect cell's highest level, moved by r²SCAN's step from its k-point to the true top, and the gap of 0.2 eV is HSE06's by our DFT code. Spin–orbit coupling is left out, and may narrow that gap by up to about 1 eV.", "The defect is neutral at every Fermi level, with no level found in the gap. No positive state was found to be stable in the gap. No negative state was found to be stable in the gap.", "Counting from the valence-band top, the study from r²SCAN+rVV10's energies, in the same gap, has no level in the gap.", "At a charge of 0, it has 4 Bi at 2.85 Å and 3 Mg at 3.00 to 3.03 Å, where Mg had 4 Bi at 2.90 to 2.99 Å and 3 Mg at 3.29 Å, and lies 0.3 Å off the site.", "The remaining notes are on the crystal's structure and ground state.", "Spin–orbit coupling takes the ground state's density of states at the Fermi level from 0.00 to 0.03 per eV per atom."], "on_the_method": {"known_error": "This sort of defect wasn't checked systematically, but donors' levels deeper than 0.1 eV were 0.3 eV from measured ones on average, and anion vacancies' 0.5 eV."}}, "run_times": {"this_property": ["Our DFT code, r²SCAN single point, 2 runs (5 atoms): 4 s (75 k-points) and 11 s (320 k-points) on 4 vCPUs (Intel Xeon).", "Our DFT code, r²SCAN single point with band energies, 4 runs (5 atoms, 240 k-points): from 4 s (bands at 4 k-points) to 10 s (bands at 118 k-points) on 4 vCPUs, summing to 24 s.", "Our DFT code, HSE06 single point with band energies, 4 runs (5 atoms, 144 k-points): from 16 s (bands at 2 k-points) to 49 s (bands at 4 k-points) on 16 vCPUs, summing to 2.3 min.", "Our DFT code, r²SCAN single point with band energies (5 atoms, 196 k-points, bands at 4 k-points): 6 s on 4 vCPUs (Intel Xeon).", "Our DFT code, r²SCAN DFPT permittivity and Born charges with their ground state (5 atoms, 75 k-points): 2.3 min on 4 vCPUs (Intel Xeon).", "Our DFT code, r²SCAN DFPT Γ-point phonons with their ground state (5 atoms, 75 k-points): 4.1 min on 4 vCPUs (Intel Xeon).", "pydefect, finite-size charge corrections, 12 runs: 2 to 3 s each on 4 vCPUs (AMD EPYC), summing to 28 s.", "Its runs, timed or not, include those on the perfect crystal, and the semilocal search for the defect's structures."]}}